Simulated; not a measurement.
{"series": "A molecule breaks one of a surface atom's bonds (the etchant: HF; the proton's relay: none; the surface: β-Si₃N₄(0001) with 6.0 Si–H and 6.0 NH per nm²; the site: 1; the atom's end groups: H; the atom's bonds to the solid: 3; the kind of bond: one to the solid)", "what_changes": "the bond", "about": "These values are gathered from the members' own records, and the series may have further members that aren't given here. A pair of members is compared in the methods that have both. The methods disagree on it if two put it in opposite orders, each by more than any stated margin, and it's otherwise too close to tell if one is within that margin. Signs are counted likewise. A percentage is null where the mean size is within the margin. Agreement between methods doesn't show that they're right.", "quantities": [{"quantity": "the barrier from the lowest earlier minimum on the surface to the saddle, in eV", "methods_and_checks": ["Plane-wave PAW DFT on slabs in VASP 6.6.1, with no zero-point terms. A learned potential proposed the structures, r²SCAN+rVV10 converged them, and any other method is a single point on those. Where 17 saddles from the same search were set against experiments, mostly for small molecules on silicon and metals, r²SCAN+rVV10's energy from the gas was off by 0.38 eV on average (70% of their mean size), and too low in 16. Against seven measured activation energies of eliminations from silanes, halodisilanes and germanes in the gas, r²SCAN+rVV10 with zero-point terms was off by 0.18 eV on average (8%), and missed our mark on the changes between like reactions (0.28 eV off, or about 100% of their mean size). On those molecules ωB97M-V (7%) and CCSD(T) (5%) met our marks. The highest step of one atom's removal didn't predict the measured activation energies of eight whole etches of Si and SiO₂, and missed our mark. Three of those, all by halogens or their atoms, had a stage for which no path to a stable product was found, and the other five were off by 0.8 eV on average (about 80%). These checks, and any counts of repeated searches, are from calculations in our DFT code, another code. The quickest 26 of 28 steps that were searched afresh in both codes had the same sort of outcome, though in one a search found only a part of the path. Their r²SCAN+rVV10 barriers and other energies differed by a mean 0.018 eV (under 2%), and by at most 0.05 eV but for two reaction energies (0.13 and 0.28 eV), whose searches probably found different products. The other 2 weren't compared. RPBE has no dispersion term, so can put a state that dispersion binds, as it does a large adsorbed molecule, far too high. The methods' agreement is therefore also counted without it. A value “on a cluster” is a hybrid's on the slab, corrected to the named method on a cluster that is cut from it, and so isn't independent of that hybrid's."], "members": [{"member": "to *N (a back bond)", "note": "Its own record lists a doubt.", "r²SCAN+rVV10": 0.94, "CCSD(T) on a cluster": 1.03, "HSE06-D3(BJ)": 0.99, "rev-vdW-DF2": 0.9, "RPBE": 0.91, "ωB97M-V on a cluster": 0.96}, {"member": "to *NH (a back bond)", "note": "Its own record lists a doubt. The bond may stay as a dative one, so this is an addition across it.", "r²SCAN+rVV10": 1.1, "CCSD(T) on a cluster": 1.27, "HSE06-D3(BJ)": 1.15, "rev-vdW-DF2": 1.02, "RPBE": 1.16, "ωB97M-V on a cluster": 1.16}], "agreement": {"margin": 0.03, "all methods but CCSD(T) on a cluster and RPBE and ωB97M-V on a cluster": {"on_each_member's_sign": {"agree": 2, "disagree": 0}, "on_each_pair's_order": {"agree": 1, "disagree": 0}}, "all methods": {"on_each_member's_sign": {"agree": 2, "disagree": 0}, "on_each_pair's_order": {"agree": 1, "disagree": 0}}, "HSE06-D3(BJ) against r²SCAN+rVV10": {"on_each_member's_sign": {"agree": 2, "disagree": 0}, "on_each_pair's_order": {"agree": 1, "disagree": 0}, "mean_difference": 0.05, "mean_absolute_difference_as_percent_of_the_mean_size": 4.9, "mean_absolute_difference_in_changes_between_members_as_percent_of_their_mean_size": 0.0}, "rev-vdW-DF2 against r²SCAN+rVV10": {"on_each_member's_sign": {"agree": 2, "disagree": 0}, "on_each_pair's_order": {"agree": 1, "disagree": 0}, "mean_difference": -0.06, "mean_absolute_difference_as_percent_of_the_mean_size": 5.9, "mean_absolute_difference_in_changes_between_members_as_percent_of_their_mean_size": 25.0}, "CCSD(T) on a cluster against r²SCAN+rVV10": {"on_each_member's_sign": {"agree": 2, "disagree": 0}, "on_each_pair's_order": {"agree": 1, "disagree": 0}, "mean_difference": 0.13, "mean_absolute_difference_as_percent_of_the_mean_size": 12.7, "mean_absolute_difference_in_changes_between_members_as_percent_of_their_mean_size": 50.0}, "RPBE against r²SCAN+rVV10": {"on_each_member's_sign": {"agree": 2, "disagree": 0}, "on_each_pair's_order": {"agree": 1, "disagree": 0}, "mean_difference": 0.015, "mean_absolute_difference_as_percent_of_the_mean_size": 4.4, "mean_absolute_difference_in_changes_between_members_as_percent_of_their_mean_size": 56.2}, "ωB97M-V on a cluster against r²SCAN+rVV10": {"on_each_member's_sign": {"agree": 2, "disagree": 0}, "on_each_pair's_order": {"agree": 1, "disagree": 0}, "mean_difference": 0.04, "mean_absolute_difference_as_percent_of_the_mean_size": 3.9, "mean_absolute_difference_in_changes_between_members_as_percent_of_their_mean_size": 25.0}}}, {"quantity": "the largest rise on the whole way from the reactants to the products, any desorption included, in eV", "methods_and_checks": ["Plane-wave PAW DFT on slabs in VASP 6.6.1, with no zero-point terms. A learned potential proposed the structures, r²SCAN+rVV10 converged them, and any other method is a single point on those. Where 17 saddles from the same search were set against experiments, mostly for small molecules on silicon and metals, r²SCAN+rVV10's energy from the gas was off by 0.38 eV on average (70% of their mean size), and too low in 16. Against seven measured activation energies of eliminations from silanes, halodisilanes and germanes in the gas, r²SCAN+rVV10 with zero-point terms was off by 0.18 eV on average (8%), and missed our mark on the changes between like reactions (0.28 eV off, or about 100% of their mean size). On those molecules ωB97M-V (7%) and CCSD(T) (5%) met our marks. The highest step of one atom's removal didn't predict the measured activation energies of eight whole etches of Si and SiO₂, and missed our mark. Three of those, all by halogens or their atoms, had a stage for which no path to a stable product was found, and the other five were off by 0.8 eV on average (about 80%). These checks, and any counts of repeated searches, are from calculations in our DFT code, another code. The quickest 26 of 28 steps that were searched afresh in both codes had the same sort of outcome, though in one a search found only a part of the path. Their r²SCAN+rVV10 barriers and other energies differed by a mean 0.018 eV (under 2%), and by at most 0.05 eV but for two reaction energies (0.13 and 0.28 eV), whose searches probably found different products. The other 2 weren't compared. RPBE has no dispersion term, so can put a state that dispersion binds, as it does a large adsorbed molecule, far too high. The methods' agreement is therefore also counted without it. A value “on a cluster” is a hybrid's on the slab, corrected to the named method on a cluster that is cut from it, and so isn't independent of that hybrid's."], "members": [{"member": "to *N (a back bond)", "note": "Its own record lists a doubt.", "r²SCAN+rVV10": 0.94, "CCSD(T) on a cluster": 1.03, "HSE06-D3(BJ)": 0.99, "rev-vdW-DF2": 0.9, "RPBE": 0.91, "ωB97M-V on a cluster": 0.96}, {"member": "to *NH (a back bond)", "note": "Its own record lists a doubt. The bond may stay as a dative one, so this is an addition across it.", "r²SCAN+rVV10": 1.1, "CCSD(T) on a cluster": 1.27, "HSE06-D3(BJ)": 1.15, "rev-vdW-DF2": 1.02, "RPBE": 1.16, "ωB97M-V on a cluster": 1.16}], "agreement": {"margin": 0.03, "all methods but CCSD(T) on a cluster and RPBE and ωB97M-V on a cluster": {"on_each_member's_sign": {"agree": 2, "disagree": 0}, "on_each_pair's_order": {"agree": 1, "disagree": 0}}, "all methods": {"on_each_member's_sign": {"agree": 2, "disagree": 0}, "on_each_pair's_order": {"agree": 1, "disagree": 0}}, "HSE06-D3(BJ) against r²SCAN+rVV10": {"on_each_member's_sign": {"agree": 2, "disagree": 0}, "on_each_pair's_order": {"agree": 1, "disagree": 0}, "mean_difference": 0.05, "mean_absolute_difference_as_percent_of_the_mean_size": 4.9, "mean_absolute_difference_in_changes_between_members_as_percent_of_their_mean_size": 0.0}, "rev-vdW-DF2 against r²SCAN+rVV10": {"on_each_member's_sign": {"agree": 2, "disagree": 0}, "on_each_pair's_order": {"agree": 1, "disagree": 0}, "mean_difference": -0.06, "mean_absolute_difference_as_percent_of_the_mean_size": 5.9, "mean_absolute_difference_in_changes_between_members_as_percent_of_their_mean_size": 25.0}, "CCSD(T) on a cluster against r²SCAN+rVV10": {"on_each_member's_sign": {"agree": 2, "disagree": 0}, "on_each_pair's_order": {"agree": 1, "disagree": 0}, "mean_difference": 0.13, "mean_absolute_difference_as_percent_of_the_mean_size": 12.7, "mean_absolute_difference_in_changes_between_members_as_percent_of_their_mean_size": 50.0}, "RPBE against r²SCAN+rVV10": {"on_each_member's_sign": {"agree": 2, "disagree": 0}, "on_each_pair's_order": {"agree": 1, "disagree": 0}, "mean_difference": 0.015, "mean_absolute_difference_as_percent_of_the_mean_size": 4.4, "mean_absolute_difference_in_changes_between_members_as_percent_of_their_mean_size": 56.2}, "ωB97M-V on a cluster against r²SCAN+rVV10": {"on_each_member's_sign": {"agree": 2, "disagree": 0}, "on_each_pair's_order": {"agree": 1, "disagree": 0}, "mean_difference": 0.04, "mean_absolute_difference_as_percent_of_the_mean_size": 3.9, "mean_absolute_difference_in_changes_between_members_as_percent_of_their_mean_size": 25.0}}}, {"quantity": "the saddle's energy from the gas, in eV", "methods_and_checks": ["Plane-wave PAW DFT on slabs in VASP 6.6.1, with no zero-point terms. A learned potential proposed the structures, r²SCAN+rVV10 converged them, and any other method is a single point on those. Where 17 saddles from the same search were set against experiments, mostly for small molecules on silicon and metals, r²SCAN+rVV10's energy from the gas was off by 0.38 eV on average (70% of their mean size), and too low in 16. Against seven measured activation energies of eliminations from silanes, halodisilanes and germanes in the gas, r²SCAN+rVV10 with zero-point terms was off by 0.18 eV on average (8%), and missed our mark on the changes between like reactions (0.28 eV off, or about 100% of their mean size). On those molecules ωB97M-V (7%) and CCSD(T) (5%) met our marks. The highest step of one atom's removal didn't predict the measured activation energies of eight whole etches of Si and SiO₂, and missed our mark. Three of those, all by halogens or their atoms, had a stage for which no path to a stable product was found, and the other five were off by 0.8 eV on average (about 80%). These checks, and any counts of repeated searches, are from calculations in our DFT code, another code. The quickest 26 of 28 steps that were searched afresh in both codes had the same sort of outcome, though in one a search found only a part of the path. Their r²SCAN+rVV10 barriers and other energies differed by a mean 0.018 eV (under 2%), and by at most 0.05 eV but for two reaction energies (0.13 and 0.28 eV), whose searches probably found different products. The other 2 weren't compared. RPBE has no dispersion term, so can put a state that dispersion binds, as it does a large adsorbed molecule, far too high. The methods' agreement is therefore also counted without it. A value “on a cluster” is a hybrid's on the slab, corrected to the named method on a cluster that is cut from it, and so isn't independent of that hybrid's."], "members": [{"member": "to *N (a back bond)", "note": "Its own record lists a doubt.", "r²SCAN+rVV10": 0.42, "CCSD(T) on a cluster": 0.61, "HSE06-D3(BJ)": 0.53, "rev-vdW-DF2": 0.43, "RPBE": 0.78, "ωB97M-V on a cluster": 0.51}, {"member": "to *NH (a back bond)", "note": "Its own record lists a doubt. The bond may stay as a dative one, so this is an addition across it.", "r²SCAN+rVV10": 0.57, "CCSD(T) on a cluster": 0.83, "HSE06-D3(BJ)": 0.69, "rev-vdW-DF2": 0.55, "RPBE": 1.03, "ωB97M-V on a cluster": 0.7}], "agreement": {"margin": 0.03, "all methods but CCSD(T) on a cluster and RPBE and ωB97M-V on a cluster": {"on_each_member's_sign": {"agree": 2, "disagree": 0}, "on_each_pair's_order": {"agree": 1, "disagree": 0}}, "all methods": {"on_each_member's_sign": {"agree": 2, "disagree": 0}, "on_each_pair's_order": {"agree": 1, "disagree": 0}}, "HSE06-D3(BJ) against r²SCAN+rVV10": {"on_each_member's_sign": {"agree": 2, "disagree": 0}, "on_each_pair's_order": {"agree": 1, "disagree": 0}, "mean_difference": 0.115, "mean_absolute_difference_as_percent_of_the_mean_size": 23.2, "mean_absolute_difference_in_changes_between_members_as_percent_of_their_mean_size": 6.7}, "rev-vdW-DF2 against r²SCAN+rVV10": {"on_each_member's_sign": {"agree": 2, "disagree": 0}, "on_each_pair's_order": {"agree": 1, "disagree": 0}, "mean_difference": -0.005, "mean_absolute_difference_as_percent_of_the_mean_size": 3.0, "mean_absolute_difference_in_changes_between_members_as_percent_of_their_mean_size": 20.0}, "CCSD(T) on a cluster against r²SCAN+rVV10": {"on_each_member's_sign": {"agree": 2, "disagree": 0}, "on_each_pair's_order": {"agree": 1, "disagree": 0}, "mean_difference": 0.225, "mean_absolute_difference_as_percent_of_the_mean_size": 45.5, "mean_absolute_difference_in_changes_between_members_as_percent_of_their_mean_size": 46.7}, "RPBE against r²SCAN+rVV10": {"on_each_member's_sign": {"agree": 2, "disagree": 0}, "on_each_pair's_order": {"agree": 1, "disagree": 0}, "mean_difference": 0.41, "mean_absolute_difference_as_percent_of_the_mean_size": 82.8, "mean_absolute_difference_in_changes_between_members_as_percent_of_their_mean_size": 66.7}, "ωB97M-V on a cluster against r²SCAN+rVV10": {"on_each_member's_sign": {"agree": 2, "disagree": 0}, "on_each_pair's_order": {"agree": 1, "disagree": 0}, "mean_difference": 0.11, "mean_absolute_difference_as_percent_of_the_mean_size": 22.2, "mean_absolute_difference_in_changes_between_members_as_percent_of_their_mean_size": 26.7}}}, {"quantity": "the adsorption energy, in eV", "methods_and_checks": ["Plane-wave PAW DFT on slabs in VASP 6.6.1, with no zero-point terms. A learned potential proposed the structures, r²SCAN+rVV10 converged them, and any other method is a single point on those. Where 17 saddles from the same search were set against experiments, mostly for small molecules on silicon and metals, r²SCAN+rVV10's energy from the gas was off by 0.38 eV on average (70% of their mean size), and too low in 16. Against seven measured activation energies of eliminations from silanes, halodisilanes and germanes in the gas, r²SCAN+rVV10 with zero-point terms was off by 0.18 eV on average (8%), and missed our mark on the changes between like reactions (0.28 eV off, or about 100% of their mean size). On those molecules ωB97M-V (7%) and CCSD(T) (5%) met our marks. The highest step of one atom's removal didn't predict the measured activation energies of eight whole etches of Si and SiO₂, and missed our mark. Three of those, all by halogens or their atoms, had a stage for which no path to a stable product was found, and the other five were off by 0.8 eV on average (about 80%). These checks, and any counts of repeated searches, are from calculations in our DFT code, another code. The quickest 26 of 28 steps that were searched afresh in both codes had the same sort of outcome, though in one a search found only a part of the path. Their r²SCAN+rVV10 barriers and other energies differed by a mean 0.018 eV (under 2%), and by at most 0.05 eV but for two reaction energies (0.13 and 0.28 eV), whose searches probably found different products. The other 2 weren't compared. RPBE has no dispersion term, so can put a state that dispersion binds, as it does a large adsorbed molecule, far too high. The methods' agreement is therefore also counted without it. A value “on a cluster” is a hybrid's on the slab, corrected to the named method on a cluster that is cut from it, and so isn't independent of that hybrid's."], "members": [{"member": "to *N (a back bond)", "note": "Its own record lists a doubt.", "r²SCAN+rVV10": -0.52, "CCSD(T) on a cluster": -0.42, "HSE06-D3(BJ)": -0.46, "rev-vdW-DF2": -0.48, "RPBE": -0.13, "ωB97M-V on a cluster": -0.45}, {"member": "to *NH (a back bond)", "note": "Its own record lists a doubt. The bond may stay as a dative one, so this is an addition across it.", "r²SCAN+rVV10": -0.52, "CCSD(T) on a cluster": -0.44, "HSE06-D3(BJ)": -0.46, "rev-vdW-DF2": -0.48, "RPBE": -0.13, "ωB97M-V on a cluster": -0.46}], "agreement": {"margin": 0.03, "all methods but CCSD(T) on a cluster and RPBE and ωB97M-V on a cluster": {"on_each_member's_sign": {"agree": 2, "disagree": 0}, "on_each_pair's_order": {"agree": 0, "disagree": 0, "too_close_to_tell": 1}}, "all methods": {"on_each_member's_sign": {"agree": 2, "disagree": 0}, "on_each_pair's_order": {"agree": 0, "disagree": 0, "too_close_to_tell": 1}}, "HSE06-D3(BJ) against r²SCAN+rVV10": {"on_each_member's_sign": {"agree": 2, "disagree": 0}, "on_each_pair's_order": {"agree": 0, "disagree": 0, "too_close_to_tell": 1}, "mean_difference": 0.06, "mean_absolute_difference_as_percent_of_the_mean_size": 11.5, "mean_absolute_difference_in_changes_between_members_as_percent_of_their_mean_size": null}, "rev-vdW-DF2 against r²SCAN+rVV10": {"on_each_member's_sign": {"agree": 2, "disagree": 0}, "on_each_pair's_order": {"agree": 0, "disagree": 0, "too_close_to_tell": 1}, "mean_difference": 0.04, "mean_absolute_difference_as_percent_of_the_mean_size": 7.7, "mean_absolute_difference_in_changes_between_members_as_percent_of_their_mean_size": null}, "CCSD(T) on a cluster against r²SCAN+rVV10": {"on_each_member's_sign": {"agree": 2, "disagree": 0}, "on_each_pair's_order": {"agree": 0, "disagree": 0, "too_close_to_tell": 1}, "mean_difference": 0.09, "mean_absolute_difference_as_percent_of_the_mean_size": 17.3, "mean_absolute_difference_in_changes_between_members_as_percent_of_their_mean_size": null}, "RPBE against r²SCAN+rVV10": {"on_each_member's_sign": {"agree": 2, "disagree": 0}, "on_each_pair's_order": {"agree": 0, "disagree": 0, "too_close_to_tell": 1}, "mean_difference": 0.39, "mean_absolute_difference_as_percent_of_the_mean_size": 75.0, "mean_absolute_difference_in_changes_between_members_as_percent_of_their_mean_size": null}, "ωB97M-V on a cluster against r²SCAN+rVV10": {"on_each_member's_sign": {"agree": 2, "disagree": 0}, "on_each_pair's_order": {"agree": 0, "disagree": 0, "too_close_to_tell": 1}, "mean_difference": 0.065, "mean_absolute_difference_as_percent_of_the_mean_size": 12.5, "mean_absolute_difference_in_changes_between_members_as_percent_of_their_mean_size": null}}}, {"quantity": "the reaction energy, in eV", "methods_and_checks": ["Plane-wave PAW DFT on slabs in VASP 6.6.1, with no zero-point terms. A learned potential proposed the structures, r²SCAN+rVV10 converged them, and any other method is a single point on those. Where 17 saddles from the same search were set against experiments, mostly for small molecules on silicon and metals, r²SCAN+rVV10's energy from the gas was off by 0.38 eV on average (70% of their mean size), and too low in 16. Against seven measured activation energies of eliminations from silanes, halodisilanes and germanes in the gas, r²SCAN+rVV10 with zero-point terms was off by 0.18 eV on average (8%), and missed our mark on the changes between like reactions (0.28 eV off, or about 100% of their mean size). On those molecules ωB97M-V (7%) and CCSD(T) (5%) met our marks. The highest step of one atom's removal didn't predict the measured activation energies of eight whole etches of Si and SiO₂, and missed our mark. Three of those, all by halogens or their atoms, had a stage for which no path to a stable product was found, and the other five were off by 0.8 eV on average (about 80%). These checks, and any counts of repeated searches, are from calculations in our DFT code, another code. The quickest 26 of 28 steps that were searched afresh in both codes had the same sort of outcome, though in one a search found only a part of the path. Their r²SCAN+rVV10 barriers and other energies differed by a mean 0.018 eV (under 2%), and by at most 0.05 eV but for two reaction energies (0.13 and 0.28 eV), whose searches probably found different products. The other 2 weren't compared. RPBE has no dispersion term, so can put a state that dispersion binds, as it does a large adsorbed molecule, far too high. The methods' agreement is therefore also counted without it. A value “on a cluster” is a hybrid's on the slab, corrected to the named method on a cluster that is cut from it, and so isn't independent of that hybrid's."], "members": [{"member": "to *N (a back bond)", "note": "Its own record lists a doubt. It's to the lowest product found, which is at another bond or site than the path. The path's own is -0.09 eV in r²SCAN+rVV10.", "r²SCAN+rVV10": -0.52, "HSE06-D3(BJ)": -0.34, "rev-vdW-DF2": -0.39, "RPBE": -0.14}, {"member": "to *NH (a back bond)", "note": "Its own record lists a doubt. The bond may stay as a dative one, so this is an addition across it.", "r²SCAN+rVV10": -0.01, "CCSD(T) on a cluster": 0.11, "HSE06-D3(BJ)": 0.08, "rev-vdW-DF2": 0.04, "RPBE": 0.42, "ωB97M-V on a cluster": 0.05}], "agreement": {"margin": 0.03, "all methods but RPBE and CCSD(T) on a cluster and ωB97M-V on a cluster": {"on_each_member's_sign": {"agree": 1, "disagree": 0, "too_close_to_tell": 1}, "on_each_pair's_order": {"agree": 1, "disagree": 0}}, "all methods": {"on_each_member's_sign": {"agree": 1, "disagree": 0, "too_close_to_tell": 1}, "on_each_pair's_order": {"agree": 1, "disagree": 0}}, "HSE06-D3(BJ) against r²SCAN+rVV10": {"on_each_member's_sign": {"agree": 1, "disagree": 0, "too_close_to_tell": 1}, "on_each_pair's_order": {"agree": 1, "disagree": 0}, "mean_difference": 0.135, "mean_absolute_difference_as_percent_of_the_mean_size": 50.9, "mean_absolute_difference_in_changes_between_members_as_percent_of_their_mean_size": 17.6}, "rev-vdW-DF2 against r²SCAN+rVV10": {"on_each_member's_sign": {"agree": 1, "disagree": 0, "too_close_to_tell": 1}, "on_each_pair's_order": {"agree": 1, "disagree": 0}, "mean_difference": 0.09, "mean_absolute_difference_as_percent_of_the_mean_size": 34.0, "mean_absolute_difference_in_changes_between_members_as_percent_of_their_mean_size": 15.7}, "RPBE against r²SCAN+rVV10": {"on_each_member's_sign": {"agree": 1, "disagree": 0, "too_close_to_tell": 1}, "on_each_pair's_order": {"agree": 1, "disagree": 0}, "mean_difference": 0.405, "mean_absolute_difference_as_percent_of_the_mean_size": 152.8, "mean_absolute_difference_in_changes_between_members_as_percent_of_their_mean_size": 9.8}}}]}